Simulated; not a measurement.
{"formula": "CaPdAs", "space_group": "Pnma", "property": "spin–orbit splittings at the band edges", "method": {"name": "r²SCAN with spin–orbit coupling", "program": "dft", "known_error": "In our tests on 11 semiconductors with no atom heavier than tellurium, r²SCAN's split-off energies were typically 5% under the measured ones (in Carrier and Wei, arXiv:cond-mat/0403409), while its gaps are usually too narrow, and its spin splittings have had only one test against measurement (Sakano et al., arXiv:1205.3005)."}, "notes": ["The bands, and so the gap, were made self-consistent with spin–orbit coupling, with no atom moved.", "The crystal has an inversion, which with time reversal keeps every level twofold, so no band's spins are split.", "Coordinates of k are in the reciprocal axes of the conventional cell."], "caution": "The crystal's structure or ground state is in some doubt; see the notes after the results.", "values": {"r²SCAN_gap_without_the_coupling_eV": 0.24, "r²SCAN_gap_with_the_coupling_eV": 0.23, "valence_top_at": "near k = (0.31, 0, 0)", "conduction_bottom_at": "zone-boundary point k = (0.5, 0, 0.5)", "valence_spin_splitting_meV": 0, "valence_spin_splitting_coefficient_α_eV_Å": 0, "conduction_spin_splitting_meV": 0, "conduction_spin_splitting_coefficient_α_eV_Å": 0}, "structure": {"cell": {"a": 7.166, "b": 8.644, "c": 16.674}, "sites": [["Ca", "8d", 0.234, 0.0082, 0.1882], ["Ca", "8d", 0.2487, 0.0205, 0.4385], ["Pd", "4c", 0.3917, 0.25, 0.3079], ["Pd", "4c", 0.3948, 0.25, 0.8328], ["Pd", "4c", 0.4055, 0.25, 0.039], ["Pd", "4c", 0.4836, 0.25, 0.5704], ["As", "4c", 0.0502, 0.25, 0.3223], ["As", "4c", 0.0714, 0.25, 0.7905], ["As", "4c", 0.0763, 0.25, 0.0706], ["As", "4c", 0.1409, 0.25, 0.5664]], "relaxed_in": "r²SCAN", "starting_structure": "a calculated one from the Materials Project"}, "ground_state": {"method": "r²SCAN", "program": "dft", "energy_above_hull_meV_per_atom": 0, "magnetic_order": "none"}, "notes_on_the_results": {"notes": ["Without the coupling, neither edge is a threefold level that lies clear of the other bands, so no split-off energy is given.", "The remaining notes are on the crystal's structure and ground state.", "In r²SCAN, a gap as narrow as this crystal's is often half the real one, or less."]}, "run_times": {"this_property": ["r²SCAN+SOC single point with band energies (48 atoms, 18 k-points, with a search for the band edges over many further k-points): 2.9 min on 16 vCPUs (AMD EPYC)."]}}